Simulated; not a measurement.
{"series": "A molecule breaks one of a surface atom's bonds (the etchant: H₂O; the proton's relay: none; the surface: Si₀.₅Ge₀.₅(100), with OH on each dimer's Si and H on its Ge, on alternate sides of the row; the site: 4; the atom's end groups: (OH); the atom's bonds to the solid: 3; the kind of bond: one to the solid)", "what_changes": "the bond", "about": "These values are gathered from the members' own records, and the series may have further members that aren't given here. A pair of members is compared in the methods that have both. The methods disagree on it if two put it in opposite orders, each by more than any stated margin, and it's otherwise too close to tell if one is within that margin. Signs are counted likewise. A percentage is null where the mean size is within the margin. Agreement between methods doesn't show that they're right.", "quantities": [{"quantity": "the barrier from the lowest earlier minimum on the surface to the saddle, in eV", "methods_and_checks": ["Plane-wave PAW DFT on slabs in VASP 6.6.1, with no zero-point terms. A learned potential proposed the structures, r²SCAN+rVV10 converged them, and any other method is a single point on those. Where 17 saddles from the same search were set against experiments, mostly for small molecules on silicon and metals, r²SCAN+rVV10's energy from the gas was off by 0.38 eV on average (70% of their mean size), and too low in 16. Against seven measured activation energies of eliminations from silanes, halodisilanes and germanes in the gas, r²SCAN+rVV10 with zero-point terms was off by 0.18 eV on average (8%), and missed our mark on the changes between like reactions (0.28 eV off, or about 100% of their mean size). On those molecules ωB97M-V (7%) and CCSD(T) (5%) met our marks. The highest step of one atom's removal didn't predict the measured activation energies of eight whole etches of Si and SiO₂, and missed our mark. Three of those, all by halogens or their atoms, had a stage for which no path to a stable product was found, and the other five were off by 0.8 eV on average (about 80%). These checks, and any counts of repeated searches, are from calculations in our DFT code, another code. The quickest 26 of 28 steps that were searched afresh in both codes had the same sort of outcome, though in one a search found only a part of the path. Their r²SCAN+rVV10 barriers and other energies differed by a mean 0.018 eV (under 2%), and by at most 0.05 eV but for two reaction energies (0.13 and 0.28 eV), whose searches probably found different products. The other 2 weren't compared. RPBE has no dispersion term, so can put a state that dispersion binds, as it does a large adsorbed molecule, far too high. The methods' agreement is therefore also counted without it. A value “on a cluster” is a hybrid's on the slab, corrected to the named method on a cluster that is cut from it, and so isn't independent of that hybrid's."], "members": [{"member": "to *Ge (a back bond)", "note": "Its own record lists a doubt.", "r²SCAN+rVV10": 1.48, "HSE06-D3(BJ)": 1.54, "rev-vdW-DF2": 1.4, "RPBE": 1.53, "ωB97M-V on a cluster": 1.54}, {"member": "to *GeH (a dimer bond)", "note": "Its own record lists a doubt.", "r²SCAN+rVV10": 1.35, "HSE06-D3(BJ)": 1.41, "rev-vdW-DF2": 1.3, "RPBE": 1.49}], "agreement": {"margin": 0.03, "all methods but RPBE and ωB97M-V on a cluster": {"on_each_member's_sign": {"agree": 2, "disagree": 0}, "on_each_pair's_order": {"agree": 1, "disagree": 0}}, "all methods": {"on_each_member's_sign": {"agree": 2, "disagree": 0}, "on_each_pair's_order": {"agree": 1, "disagree": 0}}, "HSE06-D3(BJ) against r²SCAN+rVV10": {"on_each_member's_sign": {"agree": 2, "disagree": 0}, "on_each_pair's_order": {"agree": 1, "disagree": 0}, "mean_difference": 0.06, "mean_absolute_difference_as_percent_of_the_mean_size": 4.2, "mean_absolute_difference_in_changes_between_members_as_percent_of_their_mean_size": 0.0}, "rev-vdW-DF2 against r²SCAN+rVV10": {"on_each_member's_sign": {"agree": 2, "disagree": 0}, "on_each_pair's_order": {"agree": 1, "disagree": 0}, "mean_difference": -0.065, "mean_absolute_difference_as_percent_of_the_mean_size": 4.6, "mean_absolute_difference_in_changes_between_members_as_percent_of_their_mean_size": 23.1}, "RPBE against r²SCAN+rVV10": {"on_each_member's_sign": {"agree": 2, "disagree": 0}, "on_each_pair's_order": {"agree": 1, "disagree": 0}, "mean_difference": 0.095, "mean_absolute_difference_as_percent_of_the_mean_size": 6.7, "mean_absolute_difference_in_changes_between_members_as_percent_of_their_mean_size": 69.2}}}, {"quantity": "the largest rise on the whole way from the reactants to the products, any desorption included, in eV", "methods_and_checks": ["Plane-wave PAW DFT on slabs in VASP 6.6.1, with no zero-point terms. A learned potential proposed the structures, r²SCAN+rVV10 converged them, and any other method is a single point on those. Where 17 saddles from the same search were set against experiments, mostly for small molecules on silicon and metals, r²SCAN+rVV10's energy from the gas was off by 0.38 eV on average (70% of their mean size), and too low in 16. Against seven measured activation energies of eliminations from silanes, halodisilanes and germanes in the gas, r²SCAN+rVV10 with zero-point terms was off by 0.18 eV on average (8%), and missed our mark on the changes between like reactions (0.28 eV off, or about 100% of their mean size). On those molecules ωB97M-V (7%) and CCSD(T) (5%) met our marks. The highest step of one atom's removal didn't predict the measured activation energies of eight whole etches of Si and SiO₂, and missed our mark. Three of those, all by halogens or their atoms, had a stage for which no path to a stable product was found, and the other five were off by 0.8 eV on average (about 80%). These checks, and any counts of repeated searches, are from calculations in our DFT code, another code. The quickest 26 of 28 steps that were searched afresh in both codes had the same sort of outcome, though in one a search found only a part of the path. Their r²SCAN+rVV10 barriers and other energies differed by a mean 0.018 eV (under 2%), and by at most 0.05 eV but for two reaction energies (0.13 and 0.28 eV), whose searches probably found different products. The other 2 weren't compared. RPBE has no dispersion term, so can put a state that dispersion binds, as it does a large adsorbed molecule, far too high. The methods' agreement is therefore also counted without it. A value “on a cluster” is a hybrid's on the slab, corrected to the named method on a cluster that is cut from it, and so isn't independent of that hybrid's."], "members": [{"member": "to *Ge (a back bond)", "note": "Its own record lists a doubt.", "r²SCAN+rVV10": 1.48, "HSE06-D3(BJ)": 1.54, "rev-vdW-DF2": 1.4, "RPBE": 1.53, "ωB97M-V on a cluster": 1.54}, {"member": "to *GeH (a dimer bond)", "note": "Its own record lists a doubt.", "r²SCAN+rVV10": 1.35, "HSE06-D3(BJ)": 1.41, "rev-vdW-DF2": 1.3, "RPBE": 1.49}], "agreement": {"margin": 0.03, "all methods but RPBE and ωB97M-V on a cluster": {"on_each_member's_sign": {"agree": 2, "disagree": 0}, "on_each_pair's_order": {"agree": 1, "disagree": 0}}, "all methods": {"on_each_member's_sign": {"agree": 2, "disagree": 0}, "on_each_pair's_order": {"agree": 1, "disagree": 0}}, "HSE06-D3(BJ) against r²SCAN+rVV10": {"on_each_member's_sign": {"agree": 2, "disagree": 0}, "on_each_pair's_order": {"agree": 1, "disagree": 0}, "mean_difference": 0.06, "mean_absolute_difference_as_percent_of_the_mean_size": 4.2, "mean_absolute_difference_in_changes_between_members_as_percent_of_their_mean_size": 0.0}, "rev-vdW-DF2 against r²SCAN+rVV10": {"on_each_member's_sign": {"agree": 2, "disagree": 0}, "on_each_pair's_order": {"agree": 1, "disagree": 0}, "mean_difference": -0.065, "mean_absolute_difference_as_percent_of_the_mean_size": 4.6, "mean_absolute_difference_in_changes_between_members_as_percent_of_their_mean_size": 23.1}, "RPBE against r²SCAN+rVV10": {"on_each_member's_sign": {"agree": 2, "disagree": 0}, "on_each_pair's_order": {"agree": 1, "disagree": 0}, "mean_difference": 0.095, "mean_absolute_difference_as_percent_of_the_mean_size": 6.7, "mean_absolute_difference_in_changes_between_members_as_percent_of_their_mean_size": 69.2}}}, {"quantity": "the saddle's energy from the gas, in eV", "methods_and_checks": ["Plane-wave PAW DFT on slabs in VASP 6.6.1, with no zero-point terms. A learned potential proposed the structures, r²SCAN+rVV10 converged them, and any other method is a single point on those. Where 17 saddles from the same search were set against experiments, mostly for small molecules on silicon and metals, r²SCAN+rVV10's energy from the gas was off by 0.38 eV on average (70% of their mean size), and too low in 16. Against seven measured activation energies of eliminations from silanes, halodisilanes and germanes in the gas, r²SCAN+rVV10 with zero-point terms was off by 0.18 eV on average (8%), and missed our mark on the changes between like reactions (0.28 eV off, or about 100% of their mean size). On those molecules ωB97M-V (7%) and CCSD(T) (5%) met our marks. The highest step of one atom's removal didn't predict the measured activation energies of eight whole etches of Si and SiO₂, and missed our mark. Three of those, all by halogens or their atoms, had a stage for which no path to a stable product was found, and the other five were off by 0.8 eV on average (about 80%). These checks, and any counts of repeated searches, are from calculations in our DFT code, another code. The quickest 26 of 28 steps that were searched afresh in both codes had the same sort of outcome, though in one a search found only a part of the path. Their r²SCAN+rVV10 barriers and other energies differed by a mean 0.018 eV (under 2%), and by at most 0.05 eV but for two reaction energies (0.13 and 0.28 eV), whose searches probably found different products. The other 2 weren't compared. RPBE has no dispersion term, so can put a state that dispersion binds, as it does a large adsorbed molecule, far too high. The methods' agreement is therefore also counted without it. A value “on a cluster” is a hybrid's on the slab, corrected to the named method on a cluster that is cut from it, and so isn't independent of that hybrid's."], "members": [{"member": "to *Ge (a back bond)", "note": "Its own record lists a doubt.", "r²SCAN+rVV10": 0.81, "HSE06-D3(BJ)": 0.92, "rev-vdW-DF2": 0.8, "RPBE": 1.33, "ωB97M-V on a cluster": 0.93}, {"member": "to *GeH (a dimer bond)", "note": "Its own record lists a doubt.", "r²SCAN+rVV10": 0.67, "HSE06-D3(BJ)": 0.79, "rev-vdW-DF2": 0.66, "RPBE": 1.23, "ωB97M-V on a cluster": 0.78}], "agreement": {"margin": 0.03, "all methods but RPBE and ωB97M-V on a cluster": {"on_each_member's_sign": {"agree": 2, "disagree": 0}, "on_each_pair's_order": {"agree": 1, "disagree": 0}}, "all methods": {"on_each_member's_sign": {"agree": 2, "disagree": 0}, "on_each_pair's_order": {"agree": 1, "disagree": 0}}, "HSE06-D3(BJ) against r²SCAN+rVV10": {"on_each_member's_sign": {"agree": 2, "disagree": 0}, "on_each_pair's_order": {"agree": 1, "disagree": 0}, "mean_difference": 0.115, "mean_absolute_difference_as_percent_of_the_mean_size": 15.5, "mean_absolute_difference_in_changes_between_members_as_percent_of_their_mean_size": 7.1}, "rev-vdW-DF2 against r²SCAN+rVV10": {"on_each_member's_sign": {"agree": 2, "disagree": 0}, "on_each_pair's_order": {"agree": 1, "disagree": 0}, "mean_difference": -0.01, "mean_absolute_difference_as_percent_of_the_mean_size": 1.4, "mean_absolute_difference_in_changes_between_members_as_percent_of_their_mean_size": 0.0}, "RPBE against r²SCAN+rVV10": {"on_each_member's_sign": {"agree": 2, "disagree": 0}, "on_each_pair's_order": {"agree": 1, "disagree": 0}, "mean_difference": 0.54, "mean_absolute_difference_as_percent_of_the_mean_size": 73.0, "mean_absolute_difference_in_changes_between_members_as_percent_of_their_mean_size": 28.6}, "ωB97M-V on a cluster against r²SCAN+rVV10": {"on_each_member's_sign": {"agree": 2, "disagree": 0}, "on_each_pair's_order": {"agree": 1, "disagree": 0}, "mean_difference": 0.115, "mean_absolute_difference_as_percent_of_the_mean_size": 15.5, "mean_absolute_difference_in_changes_between_members_as_percent_of_their_mean_size": 7.1}}}, {"quantity": "the adsorption energy, in eV", "methods_and_checks": ["Plane-wave PAW DFT on slabs in VASP 6.6.1, with no zero-point terms. A learned potential proposed the structures, r²SCAN+rVV10 converged them, and any other method is a single point on those. Where 17 saddles from the same search were set against experiments, mostly for small molecules on silicon and metals, r²SCAN+rVV10's energy from the gas was off by 0.38 eV on average (70% of their mean size), and too low in 16. Against seven measured activation energies of eliminations from silanes, halodisilanes and germanes in the gas, r²SCAN+rVV10 with zero-point terms was off by 0.18 eV on average (8%), and missed our mark on the changes between like reactions (0.28 eV off, or about 100% of their mean size). On those molecules ωB97M-V (7%) and CCSD(T) (5%) met our marks. The highest step of one atom's removal didn't predict the measured activation energies of eight whole etches of Si and SiO₂, and missed our mark. Three of those, all by halogens or their atoms, had a stage for which no path to a stable product was found, and the other five were off by 0.8 eV on average (about 80%). These checks, and any counts of repeated searches, are from calculations in our DFT code, another code. The quickest 26 of 28 steps that were searched afresh in both codes had the same sort of outcome, though in one a search found only a part of the path. Their r²SCAN+rVV10 barriers and other energies differed by a mean 0.018 eV (under 2%), and by at most 0.05 eV but for two reaction energies (0.13 and 0.28 eV), whose searches probably found different products. The other 2 weren't compared. RPBE has no dispersion term, so can put a state that dispersion binds, as it does a large adsorbed molecule, far too high. The methods' agreement is therefore also counted without it. A value “on a cluster” is a hybrid's on the slab, corrected to the named method on a cluster that is cut from it, and so isn't independent of that hybrid's."], "members": [{"member": "to *Ge (a back bond)", "note": "Its own record lists a doubt.", "r²SCAN+rVV10": -0.66, "HSE06-D3(BJ)": -0.62, "rev-vdW-DF2": -0.61, "RPBE": -0.2, "ωB97M-V on a cluster": -0.61}, {"member": "to *GeH (a dimer bond)", "note": "Its own record lists a doubt.", "r²SCAN+rVV10": -0.67, "HSE06-D3(BJ)": -0.62, "rev-vdW-DF2": -0.64, "RPBE": -0.26}], "agreement": {"margin": 0.03, "all methods but RPBE and ωB97M-V on a cluster": {"on_each_member's_sign": {"agree": 2, "disagree": 0}, "on_each_pair's_order": {"agree": 0, "disagree": 0, "too_close_to_tell": 1}}, "all methods": {"on_each_member's_sign": {"agree": 2, "disagree": 0}, "on_each_pair's_order": {"agree": 0, "disagree": 0, "too_close_to_tell": 1}}, "HSE06-D3(BJ) against r²SCAN+rVV10": {"on_each_member's_sign": {"agree": 2, "disagree": 0}, "on_each_pair's_order": {"agree": 0, "disagree": 0, "too_close_to_tell": 1}, "mean_difference": 0.045, "mean_absolute_difference_as_percent_of_the_mean_size": 6.8, "mean_absolute_difference_in_changes_between_members_as_percent_of_their_mean_size": null}, "rev-vdW-DF2 against r²SCAN+rVV10": {"on_each_member's_sign": {"agree": 2, "disagree": 0}, "on_each_pair's_order": {"agree": 0, "disagree": 0, "too_close_to_tell": 1}, "mean_difference": 0.04, "mean_absolute_difference_as_percent_of_the_mean_size": 6.0, "mean_absolute_difference_in_changes_between_members_as_percent_of_their_mean_size": null}, "RPBE against r²SCAN+rVV10": {"on_each_member's_sign": {"agree": 2, "disagree": 0}, "on_each_pair's_order": {"agree": 0, "disagree": 0, "too_close_to_tell": 1}, "mean_difference": 0.435, "mean_absolute_difference_as_percent_of_the_mean_size": 65.4, "mean_absolute_difference_in_changes_between_members_as_percent_of_their_mean_size": null}}}, {"quantity": "the reaction energy, in eV", "methods_and_checks": ["Plane-wave PAW DFT on slabs in VASP 6.6.1, with no zero-point terms. A learned potential proposed the structures, r²SCAN+rVV10 converged them, and any other method is a single point on those. Where 17 saddles from the same search were set against experiments, mostly for small molecules on silicon and metals, r²SCAN+rVV10's energy from the gas was off by 0.38 eV on average (70% of their mean size), and too low in 16. Against seven measured activation energies of eliminations from silanes, halodisilanes and germanes in the gas, r²SCAN+rVV10 with zero-point terms was off by 0.18 eV on average (8%), and missed our mark on the changes between like reactions (0.28 eV off, or about 100% of their mean size). On those molecules ωB97M-V (7%) and CCSD(T) (5%) met our marks. The highest step of one atom's removal didn't predict the measured activation energies of eight whole etches of Si and SiO₂, and missed our mark. Three of those, all by halogens or their atoms, had a stage for which no path to a stable product was found, and the other five were off by 0.8 eV on average (about 80%). These checks, and any counts of repeated searches, are from calculations in our DFT code, another code. The quickest 26 of 28 steps that were searched afresh in both codes had the same sort of outcome, though in one a search found only a part of the path. Their r²SCAN+rVV10 barriers and other energies differed by a mean 0.018 eV (under 2%), and by at most 0.05 eV but for two reaction energies (0.13 and 0.28 eV), whose searches probably found different products. The other 2 weren't compared. RPBE has no dispersion term, so can put a state that dispersion binds, as it does a large adsorbed molecule, far too high. The methods' agreement is therefore also counted without it. A value “on a cluster” is a hybrid's on the slab, corrected to the named method on a cluster that is cut from it, and so isn't independent of that hybrid's."], "members": [{"member": "to *Ge (a back bond)", "note": "Its own record lists a doubt. It's to the lowest product found. The path's own is -0.49 eV in r²SCAN+rVV10.", "r²SCAN+rVV10": -0.55, "HSE06-D3(BJ)": -0.36, "rev-vdW-DF2": -0.43, "RPBE": 0.05}, {"member": "to *GeH (a dimer bond)", "note": "Its own record lists a doubt. It's to the lowest product found. The path's own is -0.98 eV in r²SCAN+rVV10.", "r²SCAN+rVV10": -1.07, "HSE06-D3(BJ)": -0.91, "rev-vdW-DF2": -0.92, "RPBE": -0.36}], "agreement": {"margin": 0.03, "all methods but RPBE": {"on_each_member's_sign": {"agree": 2, "disagree": 0}, "on_each_pair's_order": {"agree": 1, "disagree": 0}}, "all methods": {"on_each_member's_sign": {"agree": 1, "disagree": 1}, "on_each_pair's_order": {"agree": 1, "disagree": 0}}, "HSE06-D3(BJ) against r²SCAN+rVV10": {"on_each_member's_sign": {"agree": 2, "disagree": 0}, "on_each_pair's_order": {"agree": 1, "disagree": 0}, "mean_difference": 0.175, "mean_absolute_difference_as_percent_of_the_mean_size": 21.6, "mean_absolute_difference_in_changes_between_members_as_percent_of_their_mean_size": 5.8}, "rev-vdW-DF2 against r²SCAN+rVV10": {"on_each_member's_sign": {"agree": 2, "disagree": 0}, "on_each_pair's_order": {"agree": 1, "disagree": 0}, "mean_difference": 0.135, "mean_absolute_difference_as_percent_of_the_mean_size": 16.7, "mean_absolute_difference_in_changes_between_members_as_percent_of_their_mean_size": 5.8}, "RPBE against r²SCAN+rVV10": {"on_each_member's_sign": {"agree": 1, "disagree": 1}, "on_each_pair's_order": {"agree": 1, "disagree": 0}, "mean_difference": 0.655, "mean_absolute_difference_as_percent_of_the_mean_size": 80.9, "mean_absolute_difference_in_changes_between_members_as_percent_of_their_mean_size": 21.2}}}]}